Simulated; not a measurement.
{"property": "segregation of a dopant, solute or vacancy to a planar fault", "host": "Rh", "host_structure": "fcc", "fault": "coherent twin boundary on (1 1 1)", "guest": "Al on a site of Rh", "series": ["Guests on sites of Rh at the coherent twin boundary on (1 1 1) in fcc Rh"], "definition": "A segregation energy is that of the cell with the guest at a site, less that with it at the reference, 8.8 Å from the fault's middle. A negative one means that the fault binds the guest.", "method": "r²SCAN, with plane waves and PAW, in a fixed periodic cell of 192 sites, in which the faults lie 18 Å apart and the guest 9.3 Å from its images. The learned potential PET-MAD, which knows no charge, relaxed 15 starts, with the guest or its neighbours pushed off each site. r²SCAN relaxed every atom, from each ideal site, keeping each start's symmetry. The plane waves faded out smoothly about a cutoff of 450 eV, with Gaussian smearing of 0.2 eV, and energies are taken to zero width. It was relaxed on 4×4×1 k-points, and its energy is on 7×7×2. The DFT code's search for lower electronic states ran on each final structure, on the coarser mesh, and included magnetic ones. PBEsol and RPBE repeated the main sites as single points on r²SCAN's structures, at 360 and 360 eV. The structures were scaled by 0.995 for PBEsol and 1.014 for RPBE, which brings the pure host to that functional's own volume. There is no spin–orbit coupling, and no vibration or temperature. Neighbours are listed out to 3.28 Å, or to 1.22 times the nearest one's distance if that is more.", "known_errors": "No segregation energy has been checked directly. The changes that they imply in an intrinsic fault's energy missed their check against four measured alloys of Cu and Ag, with 5 to 10% of solute: all fell, as measured, but the median error was 75% (8 mJ/m²), and the three of Cu fell too far. Wider or longer cells, or denser k-meshes, moved the energies of ten substitutional solutes in nonmagnetic elemental metals by 0.005 eV (5%) on average, and at most by 0.02. Larger cells weren't tried in compounds. A search with three times the starts and no symmetry changed one of 13 cases drawn at random, none of them an interstitial, by over 0.01 eV. That was Ni in TiN, by 0.06, which can leave its site in several directions. A metal's expansion is an estimate, corrected by the finer mesh's stress and a guessed stiffness, and can differ by 0.05 Å from its relaxed structure's.", "segregation_energy_on_the_site_nearest_the_fault's_middle_eV": {"r2SCAN": -0.068, "PBEsol": -0.079, "RPBE": -0.064}, "agreement": "The methods agree on the sign. They span 0.015, or 21% of their mean size.", "lowest_site_near_the_fault": {"height_ang": -2.2, "segregation_energy_eV": {"r2SCAN": -0.084, "PBEsol": -0.072, "RPBE": -0.067}}, "sites": [{"height_ang": 0.0, "segregation_energy_eV": {"r2SCAN": -0.068, "PBEsol": -0.079, "RPBE": -0.064}, "r2SCAN": {"without_the_guest": {"stacking": "hexagonal", "neighbours_ang": "6 Rh at 2.688, 6 Rh at 2.693", "bader_charge_e": -0.01}, "neighbours_ang": "12 Rh at 2.678", "move_off_the_site_ang": 0.0, "bader_charge_e": 2.11, "segregation_on_the_coarser_mesh_eV": -0.076}}, {"height_ang": -2.2, "segregation_energy_eV": {"r2SCAN": -0.084, "PBEsol": -0.072, "RPBE": -0.067}, "r2SCAN": {"without_the_guest": {"stacking": "cubic", "neighbours_ang": "3 Rh at 2.682, 6 Rh at 2.688, 3 Rh at 2.693", "bader_charge_e": 0.01}, "neighbours_ang": "6 Rh at 2.669, 3 Rh at 2.675, 3 Rh at 2.688", "move_off_the_site_ang": 0.01, "bader_charge_e": 2.13, "segregation_on_the_coarser_mesh_eV": -0.109}}, {"height_ang": -4.39, "segregation_energy_eV": {"r2SCAN": 0.005}, "r2SCAN": {"without_the_guest": {"stacking": "cubic", "neighbours_ang": "3 Rh at 2.682, 9 Rh at 2.688", "bader_charge_e": 0.0}, "neighbours_ang": "6 Rh at 2.672, 6 Rh at 2.678", "move_off_the_site_ang": 0.01, "bader_charge_e": 2.13, "segregation_on_the_coarser_mesh_eV": -0.003}}, {"height_ang": -6.58, "segregation_energy_eV": {"r2SCAN": 0.007}, "r2SCAN": {"without_the_guest": {"stacking": "cubic", "neighbours_ang": "12 Rh at 2.688", "bader_charge_e": 0.0}, "neighbours_ang": "6 Rh at 2.672, 6 Rh at 2.683", "move_off_the_site_ang": 0.0, "bader_charge_e": 2.12, "segregation_on_the_coarser_mesh_eV": 0.0}}, {"height_ang": -8.78, "role": "the reference", "stands_at_eV": 0.0, "r2SCAN": {"without_the_guest": {"stacking": "cubic", "neighbours_ang": "12 Rh at 2.688", "bader_charge_e": 0.0}, "neighbours_ang": "6 Rh at 2.672, 6 Rh at 2.682", "move_off_the_site_ang": 0.0, "bader_charge_e": 2.12}}], "change_in_the_fault's_energy_for_each_percent_of_those_sites_mJ_per_m2": {"about": "It's an estimate for dilute guests spread at random, with no segregation. One part sums the energies on the 5 atomic planes of Rh nearest the fault, and is uncertain by about 0.9, from the reference alone. The other is from the fault's own stress, as each per cent changes the lattice by −0.006%, taken as alike along all axes.", "r2SCAN": -5.8, "its_parts": {"from_the_sites": -5.8, "from_the_lattice": 0.0}}, "relaxation_volume_at_the_reference_from_the_cell's_pressure_r2SCAN_ang3": -0.2, "clean_fault_r2SCAN": {"energy_mJ_per_m2": 118, "expansion_along_the_normal_ang": 0.0, "volume_for_each_site_ang3": 13.73}, "perfect_crystal_r2SCAN": {"space_group": "Fm-3m (225)", "unstrained_cell_to_which_the_indices_refer": {"a_ang": 3.801, "b_ang": 3.801, "c_ang": 3.801, "alpha": 90.0, "beta": 90.0, "gamma": 90.0}, "bulk_modulus_at_fixed_shape_and_sites_GPa": 281}, "structures_r2SCAN": {"about": "The atoms are those nearest the guest, in Å from it, with z along the fault's normal.", "cell_ang": [[8.063, -4.655, 0.0], [0.0, 9.311, 0.0], [0.0, 0.0, 35.118]], "at_a_height_of_0.0_ang": ["Al 0.000 0.000 0.000", "Rh 1.331 2.323 0.000", "Rh 2.677 -0.009 0.000", "Rh -1.346 -2.314 0.000", "Rh 1.346 -2.314 0.000", "Rh -2.677 -0.009 0.000", "Rh -1.331 2.323 0.000", "Rh -1.338 0.773 -2.187", "Rh -1.338 0.773 2.187", "Rh 0.000 -1.545 -2.187", "Rh 0.000 -1.545 2.187", "Rh 1.338 0.773 -2.187", "Rh 1.338 0.773 2.187", "Rh -2.686 -1.551 -2.199", "Rh -2.686 -1.551 2.199", "Rh 2.686 -1.551 -2.199", "Rh 2.686 -1.551 2.199", "Rh 0.000 3.101 -2.199", "Rh 0.000 3.101 2.199", "Rh -1.343 -0.775 -4.382", "Rh -1.343 -0.775 4.382", "Rh 0.000 1.550 -4.382", "Rh 0.000 1.550 4.382", "Rh 1.343 -0.775 -4.382", "Rh 1.343 -0.775 4.382", "Rh 4.031 2.327 0.000", "Rh 0.000 -4.654 0.000", "Rh -4.031 2.327 0.000", "Rh 4.029 0.778 -2.197", "Rh 4.029 0.778 2.197"], "at_the_reference": ["Al 0.000 0.000 0.000", "Rh 1.336 2.314 0.000", "Rh 2.672 0.000 0.000", "Rh -1.336 -2.314 0.000", "Rh 1.336 -2.314 0.000", "Rh -2.672 0.000 0.000", "Rh -1.336 2.314 0.000", "Rh 1.340 0.773 -2.192", "Rh -1.340 -0.773 2.192", "Rh 1.340 -0.773 2.192", "Rh 0.000 -1.547 -2.192", "Rh 0.000 1.547 2.192", "Rh -1.340 0.773 -2.192", "Rh 2.685 1.550 2.191", "Rh -2.685 -1.550 -2.191", "Rh 0.000 -3.100 2.191", "Rh 2.685 -1.550 -2.191", "Rh -2.685 1.550 2.191", "Rh 0.000 3.100 -2.191", "Rh -4.031 -0.779 2.193", "Rh 2.691 3.102 -2.193", "Rh -2.691 -3.102 2.193", "Rh 4.031 0.779 -2.193", "Rh 4.032 2.328 0.000", "Rh -1.341 -3.881 -2.193", "Rh 0.000 4.655 0.000", "Rh 2.691 -3.102 2.193", "Rh 1.341 -3.881 -2.193", "Rh 4.031 -0.779 2.193", "Rh -4.031 0.779 -2.193"]}, "run_times": ["r²SCAN relaxation of the perfect crystal, in the DFT code (1 atoms): 13 s on 8 vCPUs (AMD EPYC).", "r²SCAN relaxation of a fault, with single points of it and of the perfect crystal, in the DFT code (16 atoms): 461 s on 16 vCPUs (AMD EPYC).", "a search of a guest's sites and forms on the learned potential PET-MAD (192 atoms): 68 s on 16 vCPUs (Intel Xeon).", "r²SCAN runs of the wide cell without a guest, in the DFT code, 2 runs (192 atoms): 191 to 958 s each on 16 vCPUs (AMD EPYC, Intel Xeon).", "r²SCAN relaxation and single point of a guest at one site, in the DFT code, 5 runs (192 atoms): 1,144 to 3,523 s each on 32 vCPUs (AMD EPYC, Intel Xeon).", "PBEsol search for the perfect crystal's volume, in the DFT code (1 atoms): 7 s on 8 vCPUs (AMD EPYC).", "PBEsol single points on r²SCAN's structures, in the DFT code, 3 runs (192 atoms): 1,007 to 3,223 s each on 16 vCPUs (AMD EPYC 9755, Intel Xeon, Intel Xeon 6975P-C).", "RPBE search for the perfect crystal's volume, in the DFT code (1 atoms): 8 s on 8 vCPUs (AMD EPYC).", "RPBE single points on r²SCAN's structures, in the DFT code, 3 runs (192 atoms): 1,462 to 3,781 s each on 16 vCPUs (Intel Xeon, Intel Xeon Platinum 8488C)."]}